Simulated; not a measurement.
{"series": "Wet etching by acetic acid, with 3 further water molecules: Si–OSiH₃, with OH or F on the centre", "what_changes": "the number of F groups on the centre", "about": "These values are gathered from the members' own records, and the series may have further members that aren't given here. A pair of members is compared in the methods that have both. The methods disagree on it if two put it in opposite orders, each by more than any stated margin, and it's otherwise too close to tell if one is within that margin. Signs are counted likewise. A percentage is null where the mean size is within the margin. Agreement between methods doesn't show that they're right.", "quantities": [{"quantity": "the free-energy barrier at 25 °C, in kJ/mol, as the largest rise from the separate reactants, their complex or an intermediate", "methods_and_checks": ["Each cluster is a free molecule, whose name gives the bond that breaks after a dash, or as atoms 1 and 2 of its SMILES, and one step's rate isn't a film's etch rate. The functionals' values are def2-TZVPD single points by PySCF 2.15.1, in SMD water unless another continuum is named, on B3LYP-D4's structures, which a learned potential proposed, and with B3LYP-D4's vibrations. Any CCSD(T) is Psi4 1.11's DLPNO, with MP2's correction to the basis limit and ωB97M-V's solvation. The separate reactants are the cluster alone, and the etchant with its waters, each at 1 mol/L but for water, which is pure. Every method's barrier is along the path whose top is the lowest found by ωB97M-V, though it may start from a minimum beside that path, and every method's highest free energy is on that same path, which needn't be the lowest by the other methods. These calculations missed their check against measurements. ωB97M-V's barriers are 13 kJ/mol (17%) off on average for molecules in water, and order 49 of 53 clearly different pairs rightly, but its differences are about as far off as the measured ones are large. Against films' etch rates it's 27 kJ/mol (30%) off for Si, Ge and their compounds, and 44 (54%) too low for metals' oxides. It orders only 24 of 35 clear pairs of films rightly, and wrongly makes nitride faster than silica in dilute HF, and Ge slower than Si in H₂O₂."], "members": [{"member": "Si(OH)₃–OSiH₃", "note": "Associative.", "ωB97M-V": 79.2, "PBE0-D3(BJ)": 79.9, "r²SCAN-D4": 73.5, "LC-ωPBE-D3(BJ)": 80.1, "ωB97M-V in C-PCM": 88.0}, {"member": "Si(OH)₂F–OSiH₃", "note": "Associative.", "ωB97M-V": 76.7, "PBE0-D3(BJ)": 79.8, "r²SCAN-D4": 73.3, "LC-ωPBE-D3(BJ)": 82.7, "ωB97M-V in C-PCM": 78.3}, {"member": "Si(OH)F₂–OSiH₃", "note": "Associative.", "ωB97M-V": 72.8, "PBE0-D3(BJ)": 78.1, "r²SCAN-D4": 71.4, "LC-ωPBE-D3(BJ)": 78.5, "ωB97M-V in C-PCM": 75.9}, {"member": "SiF₃–OSiH₃", "note": "Associative. Its record lists a doubt.", "ωB97M-V": 50.1, "PBE0-D3(BJ)": 57.9, "r²SCAN-D4": 47.4, "LC-ωPBE-D3(BJ)": 53.9, "ωB97M-V in C-PCM": 57.0}], "agreement": {"margin": 4.0, "all methods": {"on_each_member's_sign": {"agree": 4, "disagree": 0}, "on_each_pair's_order": {"agree": 3, "disagree": 0, "too_close_to_tell": 3}}, "PBE0-D3(BJ) against ωB97M-V": {"on_each_member's_sign": {"agree": 4, "disagree": 0}, "on_each_pair's_order": {"agree": 3, "disagree": 0, "too_close_to_tell": 3}, "mean_difference": 4.22, "mean_absolute_difference_as_percent_of_the_mean_size": 6.1, "mean_absolute_difference_in_changes_between_members_as_percent_of_their_mean_size": 25.8}, "r²SCAN-D4 against ωB97M-V": {"on_each_member's_sign": {"agree": 4, "disagree": 0}, "on_each_pair's_order": {"agree": 3, "disagree": 0, "too_close_to_tell": 3}, "mean_difference": -3.3, "mean_absolute_difference_as_percent_of_the_mean_size": 4.7, "mean_absolute_difference_in_changes_between_members_as_percent_of_their_mean_size": 14.9}, "LC-ωPBE-D3(BJ) against ωB97M-V": {"on_each_member's_sign": {"agree": 4, "disagree": 0}, "on_each_pair's_order": {"agree": 3, "disagree": 0, "too_close_to_tell": 3}, "mean_difference": 4.1, "mean_absolute_difference_as_percent_of_the_mean_size": 5.9, "mean_absolute_difference_in_changes_between_members_as_percent_of_their_mean_size": 18.9}, "ωB97M-V in C-PCM against ωB97M-V": {"on_each_member's_sign": {"agree": 4, "disagree": 0}, "on_each_pair's_order": {"agree": 4, "disagree": 0, "too_close_to_tell": 2}, "mean_difference": 5.1, "mean_absolute_difference_as_percent_of_the_mean_size": 7.3, "mean_absolute_difference_in_changes_between_members_as_percent_of_their_mean_size": 27.9}}}, {"quantity": "the path's highest free energy above the separate reactants at 25 °C, in kJ/mol", "methods_and_checks": ["Each cluster is a free molecule, whose name gives the bond that breaks after a dash, or as atoms 1 and 2 of its SMILES, and one step's rate isn't a film's etch rate. The functionals' values are def2-TZVPD single points by PySCF 2.15.1, in SMD water unless another continuum is named, on B3LYP-D4's structures, which a learned potential proposed, and with B3LYP-D4's vibrations. Any CCSD(T) is Psi4 1.11's DLPNO, with MP2's correction to the basis limit and ωB97M-V's solvation. The separate reactants are the cluster alone, and the etchant with its waters, each at 1 mol/L but for water, which is pure. Every method's barrier is along the path whose top is the lowest found by ωB97M-V, though it may start from a minimum beside that path, and every method's highest free energy is on that same path, which needn't be the lowest by the other methods. These calculations missed their check against measurements. ωB97M-V's barriers are 13 kJ/mol (17%) off on average for molecules in water, and order 49 of 53 clearly different pairs rightly, but its differences are about as far off as the measured ones are large. Against films' etch rates it's 27 kJ/mol (30%) off for Si, Ge and their compounds, and 44 (54%) too low for metals' oxides. It orders only 24 of 35 clear pairs of films rightly, and wrongly makes nitride faster than silica in dilute HF, and Ge slower than Si in H₂O₂."], "members": [{"member": "Si(OH)₃–OSiH₃", "ωB97M-V": 79.2, "PBE0-D3(BJ)": 79.9, "r²SCAN-D4": 73.5, "LC-ωPBE-D3(BJ)": 80.1, "ωB97M-V in C-PCM": 88.0}, {"member": "Si(OH)₂F–OSiH₃", "ωB97M-V": 76.7, "PBE0-D3(BJ)": 79.8, "r²SCAN-D4": 73.3, "LC-ωPBE-D3(BJ)": 82.7, "ωB97M-V in C-PCM": 78.3}, {"member": "Si(OH)F₂–OSiH₃", "ωB97M-V": 72.8, "PBE0-D3(BJ)": 78.1, "r²SCAN-D4": 71.4, "LC-ωPBE-D3(BJ)": 78.5, "ωB97M-V in C-PCM": 75.9}, {"member": "SiF₃–OSiH₃", "ωB97M-V": 50.1, "PBE0-D3(BJ)": 57.9, "r²SCAN-D4": 47.4, "LC-ωPBE-D3(BJ)": 53.9, "ωB97M-V in C-PCM": 57.0}], "agreement": {"margin": 4.0, "all methods": {"on_each_member's_sign": {"agree": 4, "disagree": 0}, "on_each_pair's_order": {"agree": 3, "disagree": 0, "too_close_to_tell": 3}}, "PBE0-D3(BJ) against ωB97M-V": {"on_each_member's_sign": {"agree": 4, "disagree": 0}, "on_each_pair's_order": {"agree": 3, "disagree": 0, "too_close_to_tell": 3}, "mean_difference": 4.22, "mean_absolute_difference_as_percent_of_the_mean_size": 6.1, "mean_absolute_difference_in_changes_between_members_as_percent_of_their_mean_size": 25.8}, "r²SCAN-D4 against ωB97M-V": {"on_each_member's_sign": {"agree": 4, "disagree": 0}, "on_each_pair's_order": {"agree": 3, "disagree": 0, "too_close_to_tell": 3}, "mean_difference": -3.3, "mean_absolute_difference_as_percent_of_the_mean_size": 4.7, "mean_absolute_difference_in_changes_between_members_as_percent_of_their_mean_size": 14.9}, "LC-ωPBE-D3(BJ) against ωB97M-V": {"on_each_member's_sign": {"agree": 4, "disagree": 0}, "on_each_pair's_order": {"agree": 3, "disagree": 0, "too_close_to_tell": 3}, "mean_difference": 4.1, "mean_absolute_difference_as_percent_of_the_mean_size": 5.9, "mean_absolute_difference_in_changes_between_members_as_percent_of_their_mean_size": 18.9}, "ωB97M-V in C-PCM against ωB97M-V": {"on_each_member's_sign": {"agree": 4, "disagree": 0}, "on_each_pair's_order": {"agree": 4, "disagree": 0, "too_close_to_tell": 2}, "mean_difference": 5.1, "mean_absolute_difference_as_percent_of_the_mean_size": 7.3, "mean_absolute_difference_in_changes_between_members_as_percent_of_their_mean_size": 27.9}}}, {"quantity": "the free energy of the whole reaction with the neutral reagent, between separate molecules with no explicit water at 25 °C, in kJ/mol", "methods_and_checks": ["Each cluster is a free molecule, whose name gives the bond that breaks after a dash, or as atoms 1 and 2 of its SMILES, and one step's rate isn't a film's etch rate. The functionals' values are def2-TZVPD single points by PySCF 2.15.1, in SMD water unless another continuum is named, on B3LYP-D4's structures, which a learned potential proposed, and with B3LYP-D4's vibrations. Any CCSD(T) is Psi4 1.11's DLPNO, with MP2's correction to the basis limit and ωB97M-V's solvation. The separate reactants are the cluster alone, and the etchant with its waters, each at 1 mol/L but for water, which is pure.", "Against eight measured equilibria, ωB97M-V's net reactions are 28 kJ/mol (109%) too favourable for the four in which HF replaces a borate's OH, and 6 (47%) off on average for the rest."], "members": [{"member": "Si(OH)₃–OSiH₃", "ωB97M-V": 28.0, "PBE0-D3(BJ)": 29.9, "r²SCAN-D4": 28.5, "LC-ωPBE-D3(BJ)": 30.6, "CCSD(T)": 29.7, "ωB97M-V in C-PCM": 28.7}, {"member": "Si(OH)₂F–OSiH₃", "ωB97M-V": 31.2, "PBE0-D3(BJ)": 33.0, "r²SCAN-D4": 31.0, "LC-ωPBE-D3(BJ)": 34.2, "CCSD(T)": 32.4, "ωB97M-V in C-PCM": 32.2}, {"member": "Si(OH)F₂–OSiH₃", "ωB97M-V": 34.5, "PBE0-D3(BJ)": 36.5, "r²SCAN-D4": 34.0, "LC-ωPBE-D3(BJ)": 38.0, "CCSD(T)": 35.8, "ωB97M-V in C-PCM": 35.4}, {"member": "SiF₃–OSiH₃", "ωB97M-V": 41.3, "PBE0-D3(BJ)": 43.6, "r²SCAN-D4": 40.7, "LC-ωPBE-D3(BJ)": 45.5, "CCSD(T)": 42.2, "ωB97M-V in C-PCM": 42.1}], "agreement": {"margin": 4.0, "all methods": {"on_each_member's_sign": {"agree": 4, "disagree": 0}, "on_each_pair's_order": {"agree": 4, "disagree": 0, "too_close_to_tell": 2}}, "PBE0-D3(BJ) against ωB97M-V": {"on_each_member's_sign": {"agree": 4, "disagree": 0}, "on_each_pair's_order": {"agree": 4, "disagree": 0, "too_close_to_tell": 2}, "mean_difference": 2.0, "mean_absolute_difference_as_percent_of_the_mean_size": 5.9, "mean_absolute_difference_in_changes_between_members_as_percent_of_their_mean_size": 3.7}, "r²SCAN-D4 against ωB97M-V": {"on_each_member's_sign": {"agree": 4, "disagree": 0}, "on_each_pair's_order": {"agree": 4, "disagree": 0, "too_close_to_tell": 2}, "mean_difference": -0.2, "mean_absolute_difference_as_percent_of_the_mean_size": 1.3, "mean_absolute_difference_in_changes_between_members_as_percent_of_their_mean_size": 8.3}, "LC-ωPBE-D3(BJ) against ωB97M-V": {"on_each_member's_sign": {"agree": 4, "disagree": 0}, "on_each_pair's_order": {"agree": 4, "disagree": 0, "too_close_to_tell": 2}, "mean_difference": 3.33, "mean_absolute_difference_as_percent_of_the_mean_size": 9.9, "mean_absolute_difference_in_changes_between_members_as_percent_of_their_mean_size": 12.3}, "CCSD(T) against ωB97M-V": {"on_each_member's_sign": {"agree": 4, "disagree": 0}, "on_each_pair's_order": {"agree": 4, "disagree": 0, "too_close_to_tell": 2}, "mean_difference": 1.28, "mean_absolute_difference_as_percent_of_the_mean_size": 3.8, "mean_absolute_difference_in_changes_between_members_as_percent_of_their_mean_size": 5.8}, "ωB97M-V in C-PCM against ωB97M-V": {"on_each_member's_sign": {"agree": 4, "disagree": 0}, "on_each_pair's_order": {"agree": 4, "disagree": 0, "too_close_to_tell": 2}, "mean_difference": 0.85, "mean_absolute_difference_as_percent_of_the_mean_size": 2.5, "mean_absolute_difference_in_changes_between_members_as_percent_of_their_mean_size": 2.3}}}]}